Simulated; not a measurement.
{"formula": "CuBSeS", "space_group": "Cc", "property": "point defect", "of": {"defect": "F on Se's site"}, "method": {"name": "r²SCAN supercell at one k-point, searched from several starting structures in PBEsol, corrected for its size, and set against HSE06's band edges", "program": "VASP 6.6.1, with our DFT code for the band edges and the permittivity, and pydefect 0.10.1 for the correction"}, "notes": ["Charges from +1 to −1 were calculated, in a supercell of 64 atoms whose images lie 10.3 Å apart. There, at one mean-value k-point, away from Γ, VASP relaxed twelve defect structures with PBEsol, and then, with r²SCAN, the best at each charge that the defect held. A relaxation stops, often at its first step in the second functional, once it is predicted to gain under 4 meV more in the first or 8 meV in the second, and that gain is counted. One that runs out of steps may have up to 50 meV left. The size correction (after Kumagai and Oba) uses a static permittivity of 9.3 to 9.8 by axis.", "F₂ is taken as no richer than at 1000 K and 1 bar, and all else is at 0 K.", "The remaining notes are on the crystal's structure and ground state.", "r²SCAN puts Cu's and Ag's filled d levels too high, so such a compound's gap is typically 0.6 to 1.1 eV too narrow, and can close."], "caution": "Some of these results are doubtful; see the notes after them.", "structure": {"cell": {"a": 7.272, "b": 7.272, "c": 5.846, "beta": 127.08}, "sites": [["Cu", "4a", 0, 0.137, 0], ["B", "4a", 0.0228, 0.385, 0.5011], ["Se", "4a", 0.165, 0.1479, 0.7502], ["S", "4a", 0.1161, 0.4019, 0.2516]], "relaxed_in": "r²SCAN", "starting_structure": "a calculated one from the Open Quantum Materials Database"}, "values": {"host_band_gap_eV": 2.37, "stable_charges": [1, 0, -1], "transition_levels": [{"charges": "+1/0", "above_valence_band_eV": 1.35, "below_conduction_band_eV": 1.03}, {"charges": "0/-1", "above_valence_band_eV": 1.57, "below_conduction_band_eV": 0.8}], "formation_energy_with_fermi_level_at_valence_band_top_eV": {"+1": 1.01, "0": 2.36, "-1": 3.93}, "formation_energy_with_fermi_level_in_mid_gap_eV": 2.19, "growth_for_these_energies": {"favours_the_defect": "most", "chemical_potentials_from_elements_at_0_K_eV": {"F": -3.9, "Se": -0.25}, "in_equilibrium_with": ["the phases into which the crystal would decompose, in its place", "solid BS from our own calculations", "solid CuBS₂ from the Materials Project", "solid Cu₃BSe₄ from Alexandria", "solid BF₃ from the Materials Project", "solid CuB₄S₂ from our own calculations"]}, "unpaired_electrons": {"+1": 0, "0": 1, "-1": 0}, "capture_of_a_carrier": {"charge_before": 0, "captures": "hole", "zero_phonon_line_eV": 1.35, "relaxation_energy_eV": 0.36, "mean_phonon_energy_meV": 50, "huang_rhys_factor": 7.2, "classical_barrier_to_nonradiative_capture_eV": 0.67, "emission_peak_if_radiative_eV": 0.99, "emission_width_at_300_K_eV": 0.37}}, "ground_state": {"method": "r²SCAN", "program": "our DFT code", "energy_above_hull_meV_per_atom": 35, "magnetic_order": "none"}, "notes_on_the_results": {"notes": ["Aligned by the mean electrostatic potential, HSE06's valence-band top lies 0.62 eV below r²SCAN's, and its conduction-band bottom 0.09 eV above r²SCAN's, whose gap is 1.66 eV with the supercell's settings. Unless it is said below, a deep level stays put while those edges move, so its depth changes by that edge's shift.", "At a charge of +1, it has 1 B at 1.38 Å, where Se had 2 B at 2.09 Å and 2 Cu at 2.39 Å (of which 2 Cu are now 2.90 to 3.03 Å away and 1 B is now 3.06 Å away), and lies 0.7 Å off the site. At a charge of 0, with one unpaired electron and 63% of the atoms' spin on one B, it has 1 B at 1.38 Å, where Se had 2 B at 2.09 Å and 2 Cu at 2.39 Å (of which 2 Cu are now 2.82 to 2.98 Å away and 1 B is now 2.86 Å away), and lies 0.7 Å off the site. At a charge of −1, it has 1 B at 1.37 Å and 1 Cu at 2.53 Å, where Se had 2 B at 2.09 Å and 2 Cu at 2.39 Å (of which 1 Cu is now 2.62 Å away and 1 B is now 2.84 Å away), and lies 0.9 Å off the site, and one Cu atom has moved 1.4 Å off its site.", "These energies put the crystal 35 meV per atom above its competing phases of other formulas, so it is taken as level with them, which narrows the chemical potentials' range or fixes them.", "At a charge of 0 the defect can capture a hole from the valence-band top, which frees 1.35 eV. The atoms then move, by 2.3 amu^½ Å in mass-weighted distance, and give 0.36 eV to phonons, so the emission peaks at 0.99 eV. By the forces that set off that motion, the phonons' mean energy is 50 meV, and so the Huang–Rhys factor is 7.2. That makes the band 0.32 eV wide at half its height in the cold, and 0.37 eV at 300 K. The two states' parabolas cross 0.67 eV up, which is the classical barrier to capture without light. Any error in HSE06's gap passes into these energies. Stiff modes rule the phonons' mean energy, so the Huang–Rhys factor is a lower bound. In our tests in GaN, this method's emission peaks were 0.15 to 0.9 eV too low.", "The charge 0 is stable by only 0.11 eV, which is within this method's error, so it may not be stable at all. Only the nearest neighbours are listed, so longer bonds may be left out."], "on_the_method": {"known_error": "Twenty donors' levels were 0.15 eV from measured ones on average, but the seven deeper than 0.1 eV were 0.4 off and the worst 1.4; formation energies were 0.5 eV off for Schottky and Frenkel pairs, nearly all in halides, and a like calculation of neutral oxygen vacancies was 0.8 eV off."}}, "run_times": {"this_property": ["Our DFT code, r²SCAN single point (8 atoms, 75 k-points): 12 s on 4 vCPUs (AMD EPYC).", "Our DFT code, HSE06 single point with band energies (8 atoms, 75 k-points, bands at 2 k-points): 49 s on 16 vCPUs (AMD EPYC).", "Our DFT code, r²SCAN single point with band energies (8 atoms, 150 k-points, bands at 4 k-points): 15 s on 4 vCPUs (AMD EPYC).", "Our DFT code, r²SCAN DFPT Γ-point phonons, permittivity and Born charges with their ground state (8 atoms, 120 k-points, further k-points of its own for the field's response): 44 s on 16 vCPUs (AMD EPYC).", "pydefect, finite-size charge corrections, 13 runs: 2 to 3 s each on 4 vCPUs, summing to 28 s.", "Its runs, timed or not, include those on the perfect crystal, and any on an element, but not those behind its hull of competing phases."]}}